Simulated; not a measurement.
{"formula": "TiCo6Ge6", "space_group": "P6/mmm", "property": "magnetic ground state among collinear orders", "method": {"name": "r²SCAN", "program": "dft", "known_error": "On metals with no moment on V to Ni or in an f shell in our tests, it told rightly whether a magnet has a net moment or is an antiferromagnet in 4 of 7, gave moments to 7 of 18 that have no magnetic order, and made weak magnets' moments several times too large. Its competing phases and elements may have used one too. Put on one zero, their energies agreed within 0.13 meV per atom in nine of ten, but about one magnetic run in fifty ended in another state."}, "notes": ["The moments are spins alone, and a site's is that within a sphere whose radius is about 0.4 of its atom's shortest bond.", "r²SCAN puts the magnetic metals Cr, Fe and Co too low in energy beside many of their compounds, so one that has been made can seem unstable, most of all where that element is among its competing phases.", "r²SCAN can give a metal moments that are too large, or that the real one lacks, and can choose the wrong order."], "caution": "Some of these results are doubtful; see the notes after them.", "values": {"magnetic_order": "antiferromagnetic", "kind_of_order_is_decided_in_this_method": false, "net_moment_μB_per_formula_unit": 0.0, "site_moments_μB": {"Ti": [0.57, -0.57], "Co": [0.06, -0.06]}, "list_of_orders": [{"order": "the ground state's order (spins opposed in none of the Ti–Ti pairs at 4.97 Å and all at 7.64 Å)", "energy_meV_per_magnetic_atom": -2.0}, {"order": "parallel spins", "energy_meV_per_magnetic_atom": 0}, {"order": "spins opposed in 1/3 of the Ti–Ti pairs at 4.97 Å and all at 7.64 Å", "energy_meV_per_magnetic_atom": 11.2}, {"order": "spins opposed in 2/3 of the Ti–Ti pairs at 4.97 Å and all at 7.64 Å (0.4 μB on Ti)", "energy_meV_per_magnetic_atom": 19.6}]}, "structure": {"cell": {"a": 4.973, "c": 7.639}, "sites": [["Ti", "1a", 0, 0, 0], ["Co", "6i", 0.5, 0, 0.2489], ["Ge", "2c", "1/3", "2/3", 0], ["Ge", "2d", "1/3", "2/3", 0.5], ["Ge", "2e", 0, 0, 0.335]], "relaxed_in": "r²SCAN", "starting_structure": "a calculated one from the Materials Project"}, "ground_state": {"method": "r²SCAN", "program": "dft", "energy_above_hull_meV_per_atom": 76}, "notes_on_the_results": {"notes": ["By their coarse meshes of k-points, the list's energies can be several meV off.", "The magnetic order is undecided, since the lowest states are too close to rank with confidence. One of them has a net moment of 0.9 μB per formula unit, and the values are for another. Spins are parallel out to 4.97 Å, and opposed in all of the Ti–Ti pairs at 7.64 Å and in none at 8.61 Å. The spins form alternating (001) layers, 7.6 Å apart.", "This is the lowest state found from six collinear starts. The list's distances and energies, per Ti, are from rougher runs with fewer k-points, on the structure relaxed from parallel spins. With the full k-points, and relaxed only where that promised a gain, this state lies 1.9 meV per Ti below parallel spins. Relaxing this order promised next to no gain, so its structure is the one to which the parallel start relaxed. The list leaves out further states, from +20 up."]}}